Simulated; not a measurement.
{"material": "amorphous GaTaO₄ on GaN", "family": "amorphous insulators on GaN and silicon carbide", "design": {"channel": "GaN", "host": "Ta", "guest": "Ga", "share": 0.5, "nitrogen": 0}, "what": "one cell of amorphous GaTaO₄", "formula": "Ga18Ta18O72", "method": "Quenched from the melt with the learned potential PET-MAD, which also gave the vibrations, and relaxed with its cell in r²SCAN (our DFT code). The gap with vibrations is from one snapshot, so its difference from the gap at rest is noisy. A gap is at Γ. It passes over one filled level for every 20 anions, and up to as many empty ones that are spread over fewer than ten atoms. The optical permittivity is from r²SCAN in VASP.", "check_against_measurements": {"summary": "Barriers for holes were compared with 18 photoemission values from three groups, mostly of simple oxides on GaN. A change of insulator within one group's values was 0.63 eV off, against 1.03 eV for predicting no change, but among the metal oxides alone it was hardly better than predicting no change. Barriers for electrons failed the same check (1.6 eV off, no better than no change), and oxynitrides, the interface's own dipole and the other properties are unchecked.", "properties": {"barrier for holes": {"bar": "missed, with an error in a change of 0.63 eV, where 0.5 was allowed and predicting no change gives 1.03", "least_change_taken_as_resolved": "0.65 eV"}}, "failed": {"barrier for electrons": "an error in a change of 1.63 eV, against a bar of 0.50 and 1.60 for predicting no change"}}, "known_limit": "Against 12 measured cases on GaN and SiC, ten of this method's conduction edges were within about 0.8 eV, as often high as low. MgO's was about 3 eV too low, and that of an oxide of Al and Ti 1.5 eV too high. So a change in the barrier for electrons between insulators was no better than predicting none.", "caveats": ["By our own rule, a cell is partly crystallised if its cations' strongest Bragg peak is over half a perfect crystal's. Glassy ones have 0.15 to 0.4 of it, and some lie between.", "The hybrid's gaps of these glasses can miss those of real films by about 2 eV either way. Silica's is 9.9 eV against a measured 8.9 (Afanas'ev and Stesmans, 2000), and MgO's barriers on GaN are 2.3 eV for holes and 0.1 for electrons, against a measured 1.2 and 2.8 (Supardan and colleagues, 2019)."], "quench_ps": 14.7, "partly_crystallised": false, "density_g_cm3": 5.701, "optical_permittivity_zz": 3.331, "gap_ev": {"r2scan": 4.148, "hse06": 5.284, "dielectric_dependent_pbe0": 6.543, "dielectric_dependent_pbe0_with_vibrations": 6.297}, "cations": {"Ga": {"anions_around": 4.278, "median_bond_angstrom": 1.867}, "Ta": {"anions_around": 5.556, "median_bond_angstrom": 1.95}}, "largest_force_left_ev_angstrom": 0.049, "structure_from_learned_potential": {"lattice_angstrom": [[11.823, 0.0, 0.0], [0.0, 11.823, 0.0], [0.0, 0.0, 11.823]], "sites_fractional": [["O", 0.0736, 0.1223, 0.8558], ["O", 0.3613, 0.9126, 0.5118], ["Ga", 0.6886, 0.0772, 0.2504], ["O", 0.2711, 0.1195, 0.2387], ["O", 0.8992, 0.5658, 0.0285], ["O", 0.5226, 0.6444, 0.076], ["O", 0.9595, 0.3201, 0.9686], ["O", 0.5668, 0.1065, 0.3532], ["O", 0.7232, 0.022, 0.1027], ["Ta", 0.2464, 0.2404, 0.6851], ["O", 0.6849, 0.9224, 0.8673], ["Ta", 0.0772, 0.4565, 0.3006], ["O", 0.5738, 0.8224, 0.2276], ["O", 0.7563, 0.2171, 0.9206], ["O", 0.897, 0.0381, 0.9349], ["O", 0.1869, 0.0844, 0.4233], ["O", 0.2287, 0.3709, 0.2678], ["O", 0.7597, 0.7258, 0.3636], ["Ta", 0.9893, 0.8231, 0.5862], ["O", 0.2873, 0.716, 0.968], ["O", 0.0242, 0.0993, 0.2771], ["O", 0.4585, 0.0314, 0.1637], ["Ta", 0.4598, 0.7728, 0.1385], ["Ga", 0.4463, 0.0228, 0.0076], ["Ta", 0.6401, 0.2505, 0.0173], ["Ga", 0.2305, 0.99, 0.5347], ["O", 0.9523, 0.5556, 0.2507], ["O", 0.089, 0.7404, 0.0649], ["Ta", 0.9349, 0.2117, 0.3596], ["O", 0.3677, 0.4825, 0.4276], ["Ta", 0.9321, 0.7196, 0.0613], ["Ta", 0.306, 0.5559, 0.5756], ["Ta", 0.4505, 0.1685, 0.2356], ["Ga", 0.7323, 0.8117, 0.227], ["Ga", 0.0164, 0.9749, 0.8465], ["O", 0.3866, 0.2711, 0.1332], ["O", 0.5352, 0.1405, 0.9633], ["O", 0.3063, 0.6281, 0.7314], ["O", 0.729, 0.0992, 0.5546], ["Ga", 0.4827, 0.5048, 0.0255], ["O", 0.317, 0.8547, 0.135], ["O", 0.7744, 0.3556, 0.0992], ["Ta", 0.917, 0.4101, 0.088], ["Ga", 0.4421, 0.3522, 0.4823], ["O", 0.0181, 0.502, 0.4461], ["O", 0.5723, 0.3885, 0.99], ["O", 0.1559, 0.506, 0.6185], ["Ga", 0.5556, 0.8347, 0.8532], ["Ga", 0.2286, 0.2294, 0.3636], ["O", 0.1787, 0.2296, 0.0525], ["Ga", 0.9099, 0.6783, 0.3373], ["O", 0.607, 0.8676, 0.5315], ["O", 0.4938, 0.8692, 0.9954], ["Ga", 0.7336, 0.8622, 0.4476], ["O", 0.3841, 0.2404, 0.3824], ["O", 0.6044, 0.2088, 0.175], ["O", 0.5862, 0.3204, 0.497], ["O", 0.3718, 0.4842, 0.1384], ["Ta", 0.2429, 0.3627, 0.0976], ["Ta", 0.4879, 0.9452, 0.5972], ["O", 0.1349, 0.8836, 0.8774], ["O", 0.9592, 0.3354, 0.2457], ["O", 0.4253, 0.5345, 0.8816], ["O", 0.7971, 0.1728, 0.3107], ["O", 0.1064, 0.5824, 0.8524], ["O", 0.7593, 0.7907, 0.0738], ["Ta", 0.0073, 0.387, 0.5588], ["Ga", 0.3391, 0.5331, 0.2805], ["O", 0.9895, 0.7387, 0.4526], ["O", 0.5897, 0.6978, 0.8007], ["O", 0.251, 0.4455, 0.9612], ["O", 0.9628, 0.1095, 0.4942], ["O", 0.2779, 0.6847, 0.4963], ["Ta", 0.1559, 0.0115, 0.2622], ["O", 0.2945, 0.0131, 0.9684], ["Ga", 0.2072, 0.138, 0.9316], ["Ga", 0.041, 0.5722, 0.7167], ["O", 0.7468, 0.9429, 0.3144], ["Ga", 0.2456, 0.7334, 0.3506], ["O", 0.0953, 0.4444, 0.1266], ["Ga", 0.4882, 0.6006, 0.7549], ["O", 0.9505, 0.9525, 0.7071], ["O", 0.9387, 0.4648, 0.6754], ["O", 0.8488, 0.9018, 0.5425], ["O", 0.9832, 0.7103, 0.6919], ["Ta", 0.7821, 0.934, 0.9856], ["O", 0.5025, 0.0992, 0.5892], ["O", 0.9136, 0.8272, 0.944], ["Ta", 0.2602, 0.5876, 0.8837], ["O", 0.13, 0.8861, 0.5806], ["O", 0.8892, 0.3117, 0.4876], ["O", 0.1173, 0.9621, 0.1137], ["O", 0.4638, 0.5408, 0.6181], ["O", 0.2636, 0.0924, 0.6473], ["O", 0.099, 0.2815, 0.6467], ["O", 0.1794, 0.8695, 0.3324], ["Ga", 0.9102, 0.1948, 0.883], ["O", 0.2822, 0.2401, 0.8354], ["O", 0.3767, 0.6896, 0.2689], ["Ga", 0.6055, 0.17, 0.4938], ["O", 0.8875, 0.1764, 0.7274], ["O", 0.9128, 0.7757, 0.2109], ["O", 0.1866, 0.5863, 0.3052], ["Ta", 0.1996, 0.8566, 0.0193], ["O", 0.0968, 0.3075, 0.4108], ["O", 0.4673, 0.9057, 0.7475], ["Ta", 0.8702, 0.0715, 0.6138], ["O", 0.3342, 0.3455, 0.6012]]}, "structure_after_r2scan": {"lattice_angstrom": [[12.008, 0.058, 0.093], [0.058, 11.542, 0.012], [0.093, 0.012, 11.904]], "sites_fractional": [["O", 0.068, 0.1228, 0.8549], ["O", 0.3608, 0.907, 0.5089], ["Ga", 0.6909, 0.0807, 0.2507], ["O", 0.2751, 0.1152, 0.2392], ["O", 0.9008, 0.5647, 0.032], ["O", 0.5154, 0.6526, 0.0778], ["O", 0.9607, 0.3177, 0.9741], ["O", 0.5678, 0.1038, 0.3518], ["O", 0.7235, 0.0284, 0.102], ["Ta", 0.247, 0.2371, 0.6783], ["O", 0.6841, 0.9204, 0.8705], ["Ta", 0.0808, 0.4562, 0.301], ["O", 0.5768, 0.8249, 0.2284], ["O", 0.7561, 0.2267, 0.9188], ["O", 0.8907, 0.0403, 0.9321], ["O", 0.1869, 0.0832, 0.4233], ["O", 0.2304, 0.3678, 0.2679], ["O", 0.7612, 0.7233, 0.3646], ["Ta", 0.9865, 0.8228, 0.5881], ["O", 0.2875, 0.7182, 0.9652], ["O", 0.028, 0.0986, 0.2783], ["O", 0.4603, 0.0253, 0.161], ["Ta", 0.4595, 0.7852, 0.1424], ["Ga", 0.443, 0.0308, 0.0049], ["Ta", 0.6423, 0.255, 0.0191], ["Ga", 0.2291, 0.9837, 0.5319], ["O", 0.9588, 0.5593, 0.2492], ["O", 0.0903, 0.7414, 0.0653], ["Ta", 0.9354, 0.2085, 0.361], ["O", 0.3698, 0.4831, 0.4242], ["Ta", 0.9361, 0.7204, 0.0662], ["Ta", 0.3074, 0.5496, 0.5763], ["Ta", 0.4517, 0.1655, 0.2353], ["Ga", 0.7323, 0.8109, 0.2293], ["Ga", 0.0104, 0.9716, 0.8486], ["O", 0.389, 0.2689, 0.1322], ["O", 0.5367, 0.1469, 0.9639], ["O", 0.3061, 0.6239, 0.731], ["O", 0.7274, 0.1027, 0.5565], ["Ga", 0.4786, 0.5106, 0.0252], ["O", 0.3113, 0.8587, 0.1383], ["O", 0.7767, 0.3538, 0.1044], ["Ta", 0.9174, 0.408, 0.0938], ["Ga", 0.4437, 0.351, 0.4778], ["O", 0.0185, 0.5043, 0.4462], ["O", 0.5779, 0.3978, 0.9952], ["O", 0.1582, 0.5016, 0.6215], ["Ga", 0.5546, 0.8369, 0.8526], ["Ga", 0.2308, 0.2271, 0.3633], ["O", 0.1823, 0.2245, 0.0522], ["Ga", 0.9116, 0.6809, 0.3381], ["O", 0.604, 0.8682, 0.5289], ["O", 0.4906, 0.8735, 0.9934], ["Ga", 0.7336, 0.8617, 0.4501], ["O", 0.3847, 0.2378, 0.3799], ["O", 0.6029, 0.211, 0.1763], ["O", 0.5865, 0.3224, 0.4892], ["O", 0.3685, 0.4868, 0.1363], ["Ta", 0.2439, 0.3597, 0.0982], ["Ta", 0.4838, 0.9445, 0.5941], ["O", 0.1337, 0.8876, 0.8797], ["O", 0.9592, 0.3358, 0.2496], ["O", 0.4246, 0.5317, 0.881], ["O", 0.7996, 0.1731, 0.3118], ["O", 0.1093, 0.5824, 0.8537], ["O", 0.7619, 0.7892, 0.0769], ["Ta", 0.0089, 0.3849, 0.5575], ["Ga", 0.3418, 0.5353, 0.279], ["O", 0.9869, 0.7429, 0.4521], ["O", 0.5861, 0.6955, 0.8009], ["O", 0.2524, 0.4421, 0.9617], ["O", 0.9589, 0.103, 0.4947], ["O", 0.2752, 0.6815, 0.4988], ["Ta", 0.1588, 0.0087, 0.2593], ["O", 0.2947, 0.0149, 0.9646], ["Ga", 0.2003, 0.1377, 0.9257], ["Ga", 0.0457, 0.5674, 0.7203], ["O", 0.7475, 0.9439, 0.3165], ["Ga", 0.2478, 0.7329, 0.3554], ["O", 0.0977, 0.4406, 0.1294], ["Ga", 0.4864, 0.5984, 0.7534], ["O", 0.9476, 0.952, 0.7089], ["O", 0.945, 0.4582, 0.6803], ["O", 0.842, 0.8991, 0.5498], ["O", 0.9824, 0.7053, 0.6903], ["Ta", 0.7798, 0.9337, 0.9867], ["O", 0.4993, 0.1019, 0.5845], ["O", 0.9152, 0.8285, 0.9472], ["Ta", 0.2608, 0.5865, 0.8827], ["O", 0.1267, 0.8834, 0.5815], ["O", 0.8912, 0.3121, 0.4884], ["O", 0.1159, 0.9658, 0.1121], ["O", 0.4633, 0.5407, 0.6163], ["O", 0.2696, 0.0856, 0.6439], ["O", 0.1022, 0.2721, 0.637], ["O", 0.1751, 0.8671, 0.3354], ["Ga", 0.9079, 0.1989, 0.8814], ["O", 0.2736, 0.2411, 0.8283], ["O", 0.379, 0.6951, 0.2725], ["Ga", 0.6064, 0.1684, 0.491], ["O", 0.8857, 0.1814, 0.7262], ["O", 0.9131, 0.7815, 0.2127], ["O", 0.1901, 0.5859, 0.3056], ["Ta", 0.2007, 0.859, 0.018], ["O", 0.0971, 0.307, 0.4082], ["O", 0.4687, 0.9076, 0.7455], ["Ta", 0.8657, 0.0722, 0.6156], ["O", 0.3337, 0.3479, 0.5953]]}, "run_times": ["r²SCAN and HSE06 on the channel's crystal in our DFT code (4 atoms): 11 s on 16 vCPUs (Intel Xeon).", "melt, quench and vibrations of the glass with PET-MAD, 6 runs (108 atoms): 844 to 2,031 s each on 4 vCPUs (AMD EPYC, Intel Xeon).", "r²SCAN relaxation of the glass in our DFT code, 6 runs (108 atoms): 240 to 804 s each on 16 vCPUs (Intel Xeon).", "levels of the glass in our DFT code, once with HSE06 and twice with dielectric-dependent PBE0, 6 runs (108 atoms): 446 to 953 s each on 16 vCPUs (Intel Xeon).", "melt and quench of the insulator on the channel with PET-MAD, 10 runs (291 atoms): 740 to 1,385 s each on 16 vCPUs (AMD EPYC, Intel Xeon).", "r²SCAN relaxation of the stack in our DFT code, 10 runs (381 atoms): 376 to 1,028 s each on 16 vCPUs (AMD EPYC, Intel Xeon)."]}